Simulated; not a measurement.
{"formula": "Na5Al3F14", "space_group": "P4/mnc", "property": "relaxed structure and ground state", "method": {"name": "HSEsol", "program": "dft", "in_general": "The crystal is relaxed with density functional theory in a plane-wave PAW code, using HSEsol, a hybrid of PBEsol with a quarter of exact exchange at short range, with spin. DFT starts from a learned potential's guess (PET-MAD or PET-OMat) where that lies near the starting structure, and from the starting structure too where the guess goes far. A few collinear magnetic orders are tried wherever a moment survives, and the relaxation keeps the starting symmetry unless such an order lowers it. All this is at 0 K, for perfectly ordered crystals, without zero-point energy, spin–orbit coupling, a Hubbard U or long-range dispersion forces. Here r²SCAN relaxes each crystal first and searches its magnetic orders. HSEsol then relaxes it again on a coarser k-mesh, and its energy is corrected to the usual mesh by the change that r²SCAN shows between the two. In HSE06, where we tested it, that leaves an error of about 2 meV per atom in an insulator, and up to 20 in a metal. Where both functionals give a crystal no moments and a gap of over 0.15 eV, and r²SCAN shows that the coarser mesh displaces its structure, that is corrected in the same way.", "caveats": ["HSEsol keeps HSE06's screening length, which HSE06's authors chose partly by its agreement with 13 solids' measured band gaps, and this crystal may have been among them."]}, "values": {"volume_Å3_per_atom": 11.35, "density_g_per_cm3": 3.07, "formation_energy_eV_per_atom": -3.418, "band_gap_eV": 9.12, "least_direct_gap_eV": 9.16, "magnetic_order": "none"}, "structure": {"cell": {"a": 6.945, "c": 10.35}, "sites": [["Na", "2a", 0, 0, 0], ["Na", "8g", 0.222, 0.722, 0.25], ["Al", "2b", 0, 0, 0.5], ["Al", "4c", 0, 0.5, 0], ["F", "4e", 0, 0, 0.3282], ["F", "8h", 0.2521, 0.5696, 0], ["F", "16i", 0.0385, 0.32, 0.1203]], "relaxed_in": "HSEsol", "starting_structure": "a measured one from the Crystallography Open Database", "before_relaxation": {"space_group": "P4/mnc", "cell": {"a": 7.014, "c": 10.402}, "sites": [["Na", "2a", 0, 0, 0], ["Na", "8g", 0.2232, 0.7232, 0.25], ["Al", "2b", 0, 0, 0.5], ["Al", "4c", 0, 0.5, 0], ["F", "4e", 0, 0, 0.3289], ["F", "8h", 0.2523, 0.5642, 0], ["F", "16i", 0.0364, 0.3206, 0.1198]]}}, "measured": ["Measured at an unlisted temperature: a = 7.014 Å and c = 10.402 Å (Jacoboni et al., Journal of Solid State Chemistry, 1981; COD 9012139). The relaxed volume is 2.5% smaller. In the measured cell, the relaxed fractional coordinates put every atom within 0.04 Å of its measured place."], "notes_on_the_results": {"notes": ["Relaxed Na₅Al₃F₁₄: space group P4/mnc, 44 atoms in the primitive cell, 11.35 Å³ per atom, 3.07 g/cm³", "Neighbours: Na1 has 8 F at 2.56 Å [distorted NaF₈ cube]. Na2 has 8 F (4 at 2.24 to 2.27 and 4 at 2.60 to 2.80 Å) [2 more F at 3.35 Å]. Al1 and Al2 have 6 F at 1.78 to 1.82 Å [AlF₆ octahedron]. F1 has 1 Al at 1.78 Å and 4 Na at 2.60 Å. F2 has 2 Al at 1.79 and 1.82 Å (149° apart) and 2 Na at 2.80 Å. F3 has 1 Al at 1.78 Å and 3 Na (1 at 2.24, 1 at 2.27 and 1 at 2.56 Å). The shortest Na–Al distance is 3.38 Å, Al–Al 3.47 Å and Na–Na 3.49 Å.", "Formation energy: −3.418 eV per atom, from bcc Na (space group Im-3m), fcc Al (space group Fm-3m) and F₂ molecules.", "Magnetism: no moments.", "r²SCAN had relaxed the crystal to 11.40 Å³ per atom.", "Band gap (HSEsol): 9.12 eV, indirect, from M to Γ. The least direct gap is 9.16 eV, at Γ. On this structure r²SCAN's gap is 7.84 eV, and its least direct gap is 7.87 eV."]}, "run_times": {"this_calculation": ["The learned potential PET-MAD, first guess at the structure, which DFT may not use (44 atoms): 10 s on 4 vCPUs (Intel Xeon).", "r²SCAN single point, 3 runs (44 atoms): from 14 s (72 k-points) to 46 s (36 k-points, spin-polarised) on 16 vCPUs (Intel Xeon), summing to 1.7 min.", "r²SCAN single point (44 atoms, 8 k-points): 7 s on 4 vCPUs (AMD EPYC).", "r²SCAN relaxation (44 atoms, 36 k-points, 4 steps): 16 s on 16 vCPUs (Intel Xeon).", "HSEsol relaxation (44 atoms, 8 k-points, 5 steps): 4.8 min on 16 vCPUs (Intel Xeon).", "r²SCAN single point with band energies, 2 runs (44 atoms, 36 k-points): 8 s (bands at 15 k-points) and 10 s (bands at 34 k-points) on 16 vCPUs (AMD EPYC).", "HSEsol single point with band energies (44 atoms, 18 k-points, bands at 1 k-point): 69 s on 16 vCPUs (AMD EPYC).", "Together these used 2.2 vCPU-hours."]}}